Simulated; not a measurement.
{"formula": "NiAl2O4", "space_group": "P4_122", "property": "vacancy", "of": {"defect": "O vacancy", "site": ["O", "8d", 0.0103, 0.2671, 0.7428], "charge": 0}, "method": {"name": "r²SCAN+U (U = 2.4 eV on Ni) supercell, relaxed in a fixed cell", "program": "dft", "known_error": ""}, "notes": ["It is in an antiferromagnetic supercell of 112 atoms that repeats every 11.4 Å.", "With a U, the energy of elemental O has a shift that is fitted to measured formation enthalpies.", "In the compound the chemical potential of O is at most its element's, and wherever it is lower, the vacancy costs less by as much.", "Only the neutral defect was calculated, though in a crystal with a gap a charged one may cost less.", "An element's sites are numbered in the order in which the structure lists them.", "The remaining notes are on the crystal's structure and ground state.", "In our tests on oxides of divalent Mn or Ni, the gap in r²SCAN with a U was mostly too narrow, by up to 1.8 eV.", "r²SCAN+U can choose the wrong magnetic order, or give one to a crystal that really has none."], "caution": "Some of these results are doubtful; see the notes after them.", "values": {"formation_energy_with_its_atom_put_in_its_element_eV": 6.34, "element_as": "O₂'s fitted energy", "change_of_net_moment_muB": 0.0}, "structure": {"cell": {"a": 5.699, "c": 7.998}, "sites": [["Ni", "4a", 0, 0.247, 0], ["Al", "4b", 0.5, 0.2457, 0], ["Al", "4c", 0.2551, 0.2551, 0.375], ["O", "8d", 0.0103, 0.2671, 0.7428], ["O", "8d", 0.2662, 0.4915, 0.9883]], "relaxed_in": "r²SCAN+U (U = 2.4 eV on Ni)", "starting_structure": "a calculated one from the Open Quantum Materials Database"}, "ground_state": {"method": "r²SCAN+U", "program": "dft", "energy_above_hull_meV_per_atom": 0, "magnetic_order": "antiferromagnetic"}, "notes_on_the_results": {"notes": ["Those differ slightly, which adds to the error of any difference between the runs, and can by itself fail a check.", "Of the sites that DFT relaxed, the cheapest is O1.", "Relaxing moves the nearest atoms: 2 Al by between 0.08 Å inwards and 0.07 Å outwards; 2 Ni by 0.16 Å inwards on average.", "The crystal's gap in r²SCAN+U is 4.34 eV, and the vacancy leaves 1.0 electrons in it, about 0.7 eV above the valence band, and 1.0 electrons in it, about 1.7 eV above the valence band, and 1.0 empty states in it, about 3.6 eV above the valence band. Further empty levels lie down to about 0.3 eV under the conduction band.", "Taken as a simple anion's, the vacancy frees two electrons. A U can hold them on single atoms, so relaxations were started with them on chosen atoms, and with none chosen. In the lowest, no single atom with a U takes up much of them. Of the three starts, one ended in that state. The start on 1 Ni at 2.0 Å and 1 Ni at 3.4 Å ended with them on no single atom with a U, 0.71 eV higher, and with a net moment of 2.0 μB in the cell against the lowest's 0.0. The start with none chosen ended with them on no single atom with a U, 0.05 eV higher. Other placements may be lower.", "A learned potential (PET-OMat) gave DFT its first guesses, and found no other low minimum by pushing the atoms around this vacancy. Also relaxed: O2, 0.62 eV higher (its largest move is Ni's 0.23 Å and its highest filled level lies about 1.6 eV above the valence band)."]}, "run_times": {"this_property": ["The learned potential PET-OMat, relaxations of a supercell with a vacancy (111 atoms, 2 defect positions): 60 s on 16 vCPUs (Intel Xeon).", "r²SCAN+U relaxation in a fixed cell, with its SCF unconverged (111 atoms, 2×2×2 k-mesh, spin-polarised): 14 min on 16 vCPUs (Intel Xeon).", "r²SCAN+U relaxation in a fixed cell (111 atoms, 2×2×2 k-mesh, spin-polarised, 4 steps): 43 min on 32 vCPUs (Intel Xeon).", "r²SCAN+U relaxation in a fixed cell, 6 runs (2×2×2 k-mesh, spin-polarised): from 1.8 min (112 atoms, 4 steps) to 4.9 min (111 atoms, 8 steps) on 16 vCPUs (Intel Xeon), summing to 18 min.", "r²SCAN+U single point (56 atoms, 16 k-points, spin-polarised): 68 s on 4 vCPUs (Intel Xeon).", "r²SCAN+U single point, 2 runs (spin-polarised): 30 s (56 atoms, 32 k-points) and 3.5 min (111 atoms, 16 k-points) on 16 vCPUs (Intel Xeon).", "Together these used 33 vCPU-hours.", "Its runs, timed or not, include those on the perfect crystal, but not any shared ones behind its element's energy."]}}